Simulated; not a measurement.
{"formula": "RbLaPuBr6", "space_group": "P-31c", "property": "magnetic ground state among collinear orders", "method": {"name": "r²SCAN+U (U = 1 eV on Pu)", "program": "dft", "known_error": "Our tests don't give its error for the magnetic order of a compound of Np or Pu, and it can choose the wrong order, or give one to a crystal that really has none."}, "notes": ["The moments are spins alone, and a site's is that within a sphere whose radius is about 0.4 of its atom's shortest bond.", "The values with spin–orbit coupling rest on a further run, with no atom moved and the spins started along c. All the others leave it out. A small change in an actinide's spin doesn't show that the coupling matters little.", "The moments on plutonium are the spins alone, without the orbital moment, which opposes the spin and is usually as large or larger. The real moments on plutonium, and their order, may be quite different, or they may vanish. With five 5f electrons plutonium's real moment is about 1 μB at most, and with six it is zero, so a larger spin here doesn't mean a larger real moment.", "The ground state's two gaps alone don't show whether spin–orbit coupling has inverted the bands.", "With spin–orbit coupling a gap in r²SCAN+U is usually too narrow, unless the bands are inverted, so it needn't be nearer the real one than the gap without."], "caution": "Some of these results are doubtful; see the notes after them.", "structure": {"cell": {"a": 7.794, "c": 14.452}, "sites": [["Rb", "2b", 0, 0, 0], ["La", "2c", "1/3", "2/3", 0.25], ["Pu", "2d", "2/3", "1/3", 0.25], ["Br", "12i", 0.0055, 0.3714, 0.1336]], "relaxed_in": "r²SCAN+U (U = 1 eV on Pu)", "starting_structure": "a calculated one from the Alexandria database"}, "values": {"magnetic_order": "ferromagnetic", "kind_of_order_is_decided_in_this_method": false, "net_moment_μB_per_formula_unit": 6.0, "magnetisation_T": 0.18, "site_moments_μB": {"La": 0.06, "Pu": 5.53}, "with_spin_orbit": {"sizes_of_spin_moments_μB": {"Pu": 5.35}, "net_spin_moment_μB_per_formula_unit": 5.86}, "without_it_on_the_same_k_points": {"sizes_of_spin_moments_μB": {"Pu": 5.53}, "net_spin_moment_μB_per_formula_unit": 6.0}, "list_of_orders": [{"order": "parallel spins", "energy_meV_per_magnetic_atom": 0}, {"order": "spins opposed in none of the Pu–Pu pairs at 7.79 Å and half at 8.51 Å", "energy_meV_per_magnetic_atom": 0.0}, {"order": "spins opposed in none of the Pu–Pu pairs at 7.79 Å and all at 8.51 Å", "energy_meV_per_magnetic_atom": 0.1}, {"order": "spins opposed in 2/3 of the Pu–Pu pairs at 7.79 Å and half at 8.51 Å", "energy_meV_per_magnetic_atom": 0.7}]}, "ground_state": {"method": "r²SCAN+U", "program": "dft", "energy_above_hull_meV_per_atom": 25}, "notes_on_the_results": {"notes": ["By their coarse meshes of k-points, the list's energies can be several meV off.", "The magnetic order is undecided, since the lowest states are too close to rank with confidence. One of them has opposed spins and no net moment, and the values are for another. The spins lie 7.8 Å or more apart and hardly couple, so they would be paramagnetic at all but the lowest temperatures.", "This is the lowest state found from six collinear starts. The list's distances and energies, per Pu, are from rougher runs with fewer k-points, on the structure relaxed from parallel spins. The list leaves out further states, from +0.7 up.", "The electrons with a U may settle in several states, and this is the lowest that a search found in this cell."]}}